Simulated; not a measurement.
{"formula": "WMoCr", "space_group": "Amm2", "property": "plasma frequency and Fermi velocity", "method": {"name": "r²SCAN", "program": "The DFT code and BoltzTraP2 26.3.1", "known_error": "In our tests on 28 metals, its plasma frequencies missed the measured ones by 13% in the median and were mostly too high, most of all in the magnets Fe and FeSn, at 1.7 and 2.6 times the measured."}, "notes": ["BoltzTraP2 interpolated the bands from 3687 irreducible k-points. The sums over the Fermi surface are at 300 K, without spin–orbit coupling. The plasma frequency is Drude's, unscreened. All electrons are taken to have one mean free path λ, which isn't calculated. Correlations that make electrons heavier are left out.", "These are the figures of the magnetic order that is given, and can change much with that order.", "The remaining notes are on the crystal's structure and ground state.", "r²SCAN puts the magnetic metals Cr, Fe and Co too low in energy beside many of their compounds, so one that has been made can seem unstable, most of all where that element is among its competing phases."], "caution": "The crystal's structure or ground state is in some doubt; see the notes after the results.", "structure": {"cell": {"a": 4.354, "b": 3.071, "c": 12.963}, "sites": [["W", "2a", 0, 0, 0], ["W", "2b", 0.5, 0, 0.1692], ["Mo", "2a", 0, 0, 0.3284], ["Mo", "2b", 0.5, 0, 0.4983], ["Cr", "2a", 0, 0, 0.6676], ["Cr", "2b", 0.5, 0, 0.8302]], "relaxed_in": "r²SCAN", "starting_structure": "a calculated one from the Alexandria database"}, "values": {"plasma_frequency_eV": 5.08, "rms_fermi_velocity_1e5_m_per_s": 5.71, "resistivity_times_mean_free_path_1e-16_ohm_m2": 11.8, "lowest_plasma_frequency_eV": 4.12, "highest_plasma_frequency_eV": 5.57, "resistivity_times_mean_free_path_along_best_axis_1e-16_ohm_m2": 9.8, "resistivity_times_mean_free_path_along_worst_axis_1e-16_ohm_m2": 17.6}, "ground_state": {"method": "r²SCAN", "program": "dft", "energy_above_hull_meV_per_atom": 152, "magnetic_order": "antiferromagnetic"}, "notes_on_the_results": {"notes": ["The plasma frequency is 5.57 eV along a, 5.42 along b and 4.12 along c, with a root mean square of 5.08. On their own k-mesh, these sums have 0.44 states per eV and atom at the Fermi level.", "The resistivity times λ is 9.80 × 10⁻¹⁶ Ω m² along a, 10.6 along b and 17.6 along c, with a harmonic mean of 11.8.", "The remaining notes are on the crystal's structure and ground state.", "DFT often gives a metal weak moments that the real one lacks, so this one's may not be real."]}, "run_times": {"this_property": ["r²SCAN single point with band energies, 19 runs (12 atoms, 560 k-points, spin-polarised): from 29 s (bands at 225 k-points) to 5.5 min (bands at 320 k-points) on 16 vCPUs, summing to 31 min.", "BoltzTraP2, band interpolation and Boltzmann transport, 4 runs (12 atoms): from 19 s (34 bands, 90 irreducible k-points) to 30 s (36 bands, 1,364 irreducible k-points) on 4 vCPUs (AMD EPYC), summing to 98 s.", "BoltzTraP2, band interpolation and Boltzmann transport (12 atoms, 36 bands, 3,687 irreducible k-points): 69 s on 32 vCPUs (Intel Xeon).", "Together these used 9.1 vCPU-hours."]}}